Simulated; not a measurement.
{"fragment": "BH2F", "formula": "BH2F", "face": "Ir(111)", "about": "Part of a network of reactions for the thermal atomic layer deposition of Ir on itself. The slab was cut from the crystal at rev-vdW-DF2's lattice (a = 3.859 Å), and is 11.1 Å thick, with its lowest 67% of atoms held. In rev-vdW-DF2's tests of this slab with Cl, CO and an adatom, a finer k-mesh than the energies' moved an energy of adsorption by up to 0.02 eV (1.0%), a wider cell (where the site was the same) by 0.05 eV (2.3%), and more held layers by 0.06 eV (2.9%), where the percentages are of those energies' mean size.", "method": "Plane-wave PAW DFT. rev-vdW-DF2 made the structures and vibrations, from starts that learned potentials proposed, and r²SCAN+rVV10, optB88-vdW and RPBE are single points on those structures. optB88-vdW is close kin to rev-vdW-DF2, so their agreement shows little, and RPBE has no dispersion, so it binds large fragments too weakly. A star marks what is adsorbed. Each fragment is alone in its cell on a clean face, where a film that grows is crowded and rough. Energies are electronic, with no zero-point energy unless they say so. The slab is Ir96, with its lowest 64 atoms held, in a cell of 1.03 nm² by 30 Å, with a dipole correction. Its k-mesh is 2×2 shifted for structures and 3×3 shifted for energies, which are extrapolated from a Gaussian smearing of 0.2 eV. Each energy had a search for lower electronic states. rev-vdW-DF2's also tested for a magnet, and the other methods have spin only where it found one. Free molecules and solids were relaxed in rev-vdW-DF2 too, in cells and meshes of their own, and each method has one cutoff for them and the slab. Atoms count as bonded within 1.22 times the sum of their covalent radii plus 0.1 Å, and hollows of different stacking aren't told apart. Wavenumbers are with the slab held still, so by the reduced mass the stretch of a bond to one of its atoms is too low, by up to about half where that atom is much the lighter.", "search": "The learned potential PET-MAD relaxed 40 starts, which were made by docking it at random sites. Another learned potential relaxed 96 more starts. DFT relaxed 5 of the proposed structures.", "known_errors": ["Against 9 binding energies of H, O and small molecules on Ru, Rh and Ir, derived from measurements, the mean absolute error was 0.33 eV (29% of the mean size) in rev-vdW-DF2, 0.49 (43%) in r²SCAN+rVV10, 0.33 (29%) in optB88-vdW and 0.29 (25%) in RPBE. In rev-vdW-DF2, all of them were too strong. RPBE's error is mostly that of NH₃ and two alkanes, which it binds too weakly or not at all. In rev-vdW-DF2, 7 differences between them of over 0.2 eV (0.61 on average) were 25% off, and 100% had the right sign. So rev-vdW-DF2 missed our pass mark (0.2 eV and 25%, with differences under 50% off and 85% right in sign). Trends between faces are barely tested. No measured case had a halogen, a precursor or a large ligand, or was on Mo or a compound.", "A random 75 early fragments were searched again, about three times as hard and from another seed. In rev-vdW-DF2 that found a state over 0.1 eV lower (3% of a mean formation energy) in 6 of them, by at most 0.8 eV. The larger ones among them had had about 50 to 65 starts on PET-MAD, where later ones have 112."], "first_starts_that_became_something_else_on_PET-MAD": {"BF* + 2 H*": 39, "BHF* + H*": 1}, "outcome": "No minimum was found in which it stays whole. In rev-vdW-DF2 the lowest of its starts relaxed to BF* + 2 H*.", "run_times": ["a search for a fragment's poses with the learned potential PET-MAD (100 atoms): 194 s on 16 vCPUs (Intel Xeon).", "relaxations with a learned potential, and not DFT (100 atoms): 23 s on one shared H100.", "rev-vdW-DF2 relaxation of a slab, 6 runs (96 to 100 atoms): 58 to 1,984 s each on 16 vCPUs (AMD EPYC, Intel Xeon).", "rev-vdW-DF2 single point on a slab, with a search for lower electronic states, 2 runs (96 atoms): 37 to 456 s each on 16 vCPUs (AMD EPYC).", "r²SCAN+rVV10 single point on a slab, with a search for lower electronic states (96 atoms): 276 s on 16 vCPUs (AMD EPYC).", "optB88-vdW single point on a slab, with a search for lower electronic states (96 atoms): 70 s on 16 vCPUs (AMD EPYC).", "RPBE single point on a slab, with a search for lower electronic states (96 atoms): 52 s on 16 vCPUs (AMD EPYC)."]}